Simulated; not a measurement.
{"formula": "ScNbO4", "space_group": "P2/c", "property": "electric field gradients and quadrupole couplings", "method": {"name": "r²SCAN", "program": "dft", "known_error": "In our tests on 74 crystals, 83 quadrupole couplings of various elements lay typically 10% from the measured ones, and within 25% four times in five, though small ones can be far off."}, "notes": ["The gradients are for atoms at rest. Vzz is the tensor's principal value of largest size. A coupling is the size of eQVzz/h, for the isotope's tabulated quadrupole moment Q (Stone, IAEA, INDC(NDS)-0833, 2021). A site's number counts its element's sites in the structure's order.", "The remaining notes are on the crystal's structure and ground state.", "In a wide-gap oxide of Ti, V, Nb, Ta, Mo or W, the gap in r²SCAN is typically 0 to 15% below the measured edge of absorption, by our tests."], "caution": "Some of these results are doubtful; see the notes after them.", "values": {"sites": {"Sc": {"Vzz_1e21_V_per_m2": 2.08, "asymmetry": 0.84, "isotope": "45Sc", "quadrupole_coupling_size_MHz": 11.0, "highest_NQR_line_MHz": 2.19}, "Nb": {"Vzz_1e21_V_per_m2": 6.89, "asymmetry": 0.45, "Vzz_axis": "along b", "isotope": "93Nb", "quadrupole_coupling_size_MHz": 53.3, "highest_NQR_line_MHz": 8.74}, "O1": {"Vzz_1e21_V_per_m2": -1.49, "asymmetry": 0.63, "isotope": "17O", "quadrupole_coupling_size_MHz": 0.919, "highest_NQR_line_MHz": 0.259}, "O2": {"Vzz_1e21_V_per_m2": -2.19, "asymmetry": 0.34, "isotope": "17O", "quadrupole_coupling_size_MHz": 1.35, "highest_NQR_line_MHz": 0.397}}}, "structure": {"cell": {"a": 4.822, "b": 5.688, "c": 5.092, "beta": 91.07}, "sites": [["Sc", "2e", 0, 0.1824, 0.25], ["Nb", "2f", 0.5, 0.6839, 0.25], ["O", "4g", 0.2361, 0.1144, 0.5927], ["O", "4g", 0.2815, 0.3938, 0.0622]], "relaxed_in": "r²SCAN", "starting_structure": "a calculated one from the Materials Project"}, "ground_state": {"method": "r²SCAN", "program": "dft", "energy_above_hull_meV_per_atom": 0, "magnetic_order": "none"}, "notes_on_the_results": {"notes": ["By Löwdin's projections, Nb's d orbitals hold 3.00 electrons, and dxy + dx²−y² − (dxz + dyz)/2 − dz² is +0.05, with z along the axis of Vzz. These counts move charge from anions to cations, so they compare only between sites with like neighbours, and to about 0.03 electron. A positive imbalance makes Vzz more positive, but uneven p orbitals, which aren't counted, often outweigh it.", "Where the asymmetry is near 1, Vzz's sign and axis say little."]}, "run_times": {"this_property": ["r²SCAN single point with electric field gradients (12 atoms, 300 k-points): 19 s on 4 vCPUs (Intel Xeon).", "r²SCAN single point (12 atoms, 300 k-points): 27 s on 4 vCPUs (Intel Xeon).", "Together these used 3.1 vCPU-minutes."]}}